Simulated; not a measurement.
{"formula": "MgGaSn", "space_group": "I4mm", "property": "electric field gradients and quadrupole couplings", "method": {"name": "r²SCAN", "program": "dft", "known_error": "In our tests on 74 crystals, 83 quadrupole couplings of various elements lay typically 10% from the measured ones, and within 25% four times in five, though small ones can be far off."}, "notes": ["The gradients are for atoms at rest. Vzz is the tensor's principal value of largest size. A coupling is the size of eQVzz/h, for the isotope's tabulated quadrupole moment Q (Stone, IAEA, INDC(NDS)-0833, 2021).", "Spin–orbit coupling is left out, which can move the gradients at and beside Sn. In our tests it moved some heavy elements' by next to nothing, and Bi's in Bi₂Se₃ by over half.", "The remaining notes are on the crystal's structure and ground state.", "r²SCAN puts grey tin, the reference for Sn, about 0.1 eV per atom too far below white tin, the metal (against the real difference in Mehl et al., arXiv:2010.07168). So a metal's formation energy can be about 0.1 eV too high for each Sn atom, as our fit to measured intermetallics also finds, with a wide scatter. That changes its energy above the hull only where elemental Sn is a competing phase."], "caution": "Some of these results are doubtful; see the notes after them.", "values": {"sites": {"Mg": {"Vzz_1e21_V_per_m2": 0.3, "asymmetry": 0.0, "isotope": "25Mg", "quadrupole_coupling_size_MHz": 1.42, "highest_NQR_line_MHz": 0.426}, "Ga": {"Vzz_1e21_V_per_m2": -1.95, "asymmetry": 0.0, "Vzz_axis": "along c", "isotope": "69Ga", "quadrupole_coupling_size_MHz": 8.05, "highest_NQR_line_MHz": 4.02}, "Sn": {"Vzz_1e21_V_per_m2": -5.46, "asymmetry": 0.0}}}, "structure": {"cell": {"a": 3.278, "c": 12.139}, "sites": [["Mg", "2a", 0, 0, 0], ["Ga", "2a", 0, 0, 0.3507], ["Sn", "2a", 0, 0, 0.6826]], "relaxed_in": "r²SCAN", "starting_structure": "a calculated one from the Alexandria database"}, "ground_state": {"method": "r²SCAN", "program": "dft", "energy_above_hull_meV_per_atom": 182, "magnetic_order": "none"}, "notes_on_the_results": {"notes": ["By Löwdin's projections, Ga's p orbital along the axis of Vzz holds 0.83 electrons, and the two across it 0.72 each on average. These counts move charge from anions to cations, so they compare only between sites with like neighbours, and to about 0.03 electron. In our tests an imbalance of under 0.2 electron followed the gradient poorly.", "At Mg and Sn, a coarser mesh of k-points may change the gradient by up to a quarter, or by 0.04 × 10²¹ V/m² where it is small.", "The remaining notes are on the crystal's structure and ground state.", "Another structure of this formula, one built by analogy with a form of CaGaSn, in space group P6_3/mmc, lies 74 meV per atom below the crystal."]}, "run_times": {"this_property": ["r²SCAN single point with electric field gradients (3 atoms, 15,552 k-points): 16 s on 16 vCPUs (AMD EPYC).", "r²SCAN single point with electric field gradients (3 atoms, 6,561 k-points): 35 s on 4 vCPUs (AMD EPYC).", "r²SCAN single point (3 atoms, 3,087 k-points): 12 s on 4 vCPUs (AMD EPYC).", "Together these used 7.4 vCPU-minutes."]}}